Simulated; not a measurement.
{"formula": "Cs2Cu2MgBr6", "space_group": "C2/m", "property": "refractive index and optical absorption", "method": {"name": "r²SCAN+rVV10 by independent particles, moved to HSE06's gap, without excitons, local fields, phonons or spin–orbit coupling", "program": "dft", "known_error": "In our tests on 54 crystals with direct gaps over 1.2 eV, it missed the refractive index measured below the gap by 3% on average, while Abbe numbers were about a quarter too high, and absorption near the edge was often only half the measured."}, "notes": ["The onsets share the error of HSE06's gap. In our tests on 80 compounds of Cu or Ag, HSE06 missed the measured gap by 0.35 eV on average, and was usually too narrow.", "The remaining notes are on the crystal's structure and ground state.", "r²SCAN binds monovalent Cu in halides too weakly against divalent Cu and the metal, by 0.3 to 0.5 eV for each Cu atom in our tests against measurement. So it makes the real CuCl, CuBr and CuI unstable, and halides with less Cu too stable.", "r²SCAN+rVV10 puts Cu's and Ag's filled d levels too high, so such a compound's gap is typically 1 to 2 eV too narrow, and can close."], "caution": "The crystal's structure or ground state is in some doubt; see the notes after the results.", "structure": {"cell": {"a": 13.339, "b": 7.693, "c": 7.796, "beta": 124.33}, "sites": [["Cs", "4i", 0.2449, 0, 0.7353], ["Cu", "4i", 0.432, 0, 0.2942], ["Mg", "2a", 0, 0, 0], ["Br", "4i", 0.2422, 0, 0.2505], ["Br", "8j", 0.0081, 0.2367, 0.2574]], "relaxed_in": "r²SCAN+rVV10", "starting_structure": "a calculated one from the Alexandria database"}, "values": {"refractive_index_at_long_wavelengths": 1.87, "electronic_permittivity": 3.48, "refractive_index_at_589_nm": 1.92, "refractive_index_at_589_nm_by_polarisation": {"perpendicular to the ab plane": 1.88, "along b": 1.94, "along a": 1.95}, "birefringence_at_long_wavelengths": 0.058, "birefringence_at_589_nm": 0.069, "abbe_number": 17, "onset_of_direct_absorption_at_1_per_μm_eV": 2.87, "onset_above_band_gap_eV": 0.09, "onset_of_direct_absorption_at_10_per_μm_eV": 4.68, "direct_absorption_at_589_nm_per_μm": 0, "efficiency_of_an_ideal_solar_cell_0.5_μm_thick_by_direct_absorption_percent": 5.7}, "ground_state": {"method": "r²SCAN+rVV10", "program": "dft", "energy_above_hull_meV_per_atom": 48, "magnetic_order": "none"}, "notes_on_the_results": {"notes": ["Every transition is moved up by 1.14 eV, which makes the least direct gap 2.78 eV, as in HSE06. That is also its band gap.", "The transition across r²SCAN+rVV10's least direct gap, at Γ, is forbidden or nearly so: its Kane energy 2|p|²/m is under 0.01 eV. The first transition at that point whose mean Kane energy is 1 eV or more lies 0.06 eV higher.", "Some polarisation reaches 1 per μm at 2.85 eV, and at 3.34 eV all of them do, a spread of 0.48 eV. The first polarisation lies along a and the last perpendicular to the ab plane, 90° apart.", "Up to 10 eV, the mean ε₂, smoothed by 0.1 eV, has peaks of 1.4 at 5.0 eV and 5.2 at 9.2 eV.", "Sunlight (AM1.5G) offers 3.3 mA/cm² above the band gap of 2.78 eV, of which a film 500 nm thick on a mirror, with no reflection at its front, absorbs 2.5. With only the radiative loss of a perfect absorber with that gap, a film's efficiency would be 5.7%.", "The remaining notes are on the crystal's structure and ground state.", "The crystal's relaxation moved far from the starting structure.", "The crystal's structure is within 0.1 Å of space group R-3m."]}, "run_times": {"this_property": ["HSE06 single point with band energies (11 atoms, 3×3×3 k-mesh, bands at 6 k-points): 12 s on 16 vCPUs (AMD EPYC).", "r²SCAN+rVV10 single point with independent-particle optics (11 atoms, 48 k-points, 24-point k-mesh for the optics, 113 bands, k·p interpolation between the k-points): 95 s on 4 vCPUs (Intel Xeon).", "r²SCAN+rVV10 single point with independent-particle optics (11 atoms, 48 k-points, 1 k-point for the optics, 22 empty bands): 52 s on 4 vCPUs (Intel Xeon).", "Together these used 13 vCPU-minutes."]}}